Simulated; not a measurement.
{"material": "amorphous SiO₂/largely crystalline HfO₂ with an oxide layer of 75% Ge and 25% Pm", "family": "dipole layers between amorphous silica and largely crystalline hafnia", "design": {"dopant": "Ge", "codopant": "Pm", "share": 25}, "added_cations_1e14_per_cm2": {"Ge": 5.44, "Pm": 1.81}, "method": "Learned potentials made this structure. NEP89 quenched the two films, and PET-MAD relaxed them, and then, with every mass set to 25 u, melted the middle of the stack at 5000 K, held it at 3200 K for 4.5 ps, cooled it to 1400 K in 9 ps and then to 100 K, and relaxed it. r²SCAN in our DFT code at 500 eV (PAW, Γ point, dipole correction) then relaxed it for up to 12 steps, towards 0.12 eV/Å. Atoms tagged 0 stayed where the potentials put them, and those tagged 2 moved as one body. The undoped stacks' and crystalline oxides' values were calculated beforehand in our DFT code, with the same PAW files. A threshold shift is the vacuum step of a blank, which is the same stack with a layer of HfO₂, less this stack's. The learned potential is poor for open 4f shells, so it melted La in place of Pm, and only the DFT relaxation tells the two apart. There Pm is trivalent, with its 4f electrons held in the core, so their levels are left out of the gap.", "check_against_measurements": "This method missed its check: for six elements, differences between mean shifts were 0.32 V off, where 0.25 was allowed and predicting no change gives 0.44. That supports a large change's direction, and not its size. The other quantities are unchecked. No measured shift was compared for Ge. No measured shift was compared for Pm.", "limits": "There is no silicon channel, gate metal or fixed charge, and the layer was put at the interface by hand. The potentials have no explicit long-range electrostatics. PET-MAD's energies favour large dipoles more than r²SCAN's do, so it probably exaggerates differences between layers. The slab's free faces can set its gap. The melt's height is fixed by an assumed volume for each oxide, which the added thickness mostly repeats.", "note": "This is one small glass. Its step scatters from glass to glass by 0.6 to 1.2 V, depending on the layer, so only the mean of many is a prediction. A state's shares are as our DFT code divides it among the atoms, and another division would give other shares.", "caution": "Some of these results are doubtful; see the notes after them.", "zero_of_the_shifts": "The blank only adds HfO₂ to HfO₂, which should shift nothing, yet its vacuum step lies 0.26 ± 0.05 V from that of the stack with no layer, for an unknown cause. So the zero of these shifts is unsure by about that much, and those from the blank were mostly more negative than the measured ones. This layer's mean shift is negative from the blank and positive from the stack with no layer, so the calculation doesn't show which way it moves a threshold.", "threshold_shift_of_all_cells_V": {"mean": -0.128, "standard_error": 0.075, "cells": 126, "mean_from_the_stack_with_no_layer": 0.147}, "r2SCAN": {"vacuum_step_hafnia_less_silica_eV": -0.163, "slab_gap_eV": 3.182, "highest_filled_state_shares": {"O": 0.96, "Si": 0.0, "Hf": 0.04, "Ge": 0.0, "Pm": 0.0}, "lowest_empty_state_shares": {"O": 0.63, "Si": 0.05, "Hf": 0.06, "Ge": 0.23, "Pm": 0.04}, "threshold_shift_V": -1.43, "largest_force_left_eV_per_angstrom": 0.053, "dopants": {"Ge": {"effective_coordination_number": 4.01, "oxygen_bond_angstrom": 1.764, "share_of_its_oxygens_on_Si": 0.2, "share_of_its_oxygens_on_Hf": 0.65}, "Pm": {"effective_coordination_number": 5.19, "oxygen_bond_angstrom": 2.352, "share_of_its_oxygens_on_Si": 0.09, "share_of_its_oxygens_on_Hf": 0.91}}, "Si_O_Si_bridges": 45, "oxygens_on_one_Si": 6, "O_O_bonds": 0}, "structure_from_the_learned_potentials": {"cell_angstrom": [10.5, 10.5, 29.0], "elements": "O O O Si O Si O Si O O O Si Si O Si O Si O O Si O O O Si Si O O O Si Si O Si O Si O Si O Si O Si O O Si O Si O O O O Si O O O O O O O O O O Si O Si O Si O O O O O Si O O O O O Hf O Hf Hf Hf Hf O O O O Hf O O Hf O O Hf O O Hf O O Hf O O O Hf O O O O Hf O Hf Hf O O O Hf O Hf O Hf O Hf O O Hf O O O O O O O O O O Hf Hf O Hf O Hf O O Hf O Ge O Ge Ge Ge O O O Pm O O O O O O O O O Ge Pm O O Ge", "tags": "00010110010111000001011011011100011010101001101101001010110000110101000111112111221121212222221222112111212122122211121211122221211211212212211211111111111111111111111", "positions_angstrom": [[5.747, 2.725, 7.535], [1.735, 3.892, 5.567], [0.318, 4.396, 7.713], [6.339, 2.998, 8.988], [6.294, 5.914, 7.396], [4.658, 3.109, 11.357], [1.576, 3.568, 9.903], [0.259, 4.372, 6.086], [9.318, 0.576, 5.305], [3.212, 2.598, 14.832], [5.131, 6.697, 5.3], [9.65, 8.579, 10.966], [0.814, 4.87, 9.221], [0.861, 1.504, 11.71], [8.843, 1.992, 5.965], [10.344, 5.91, 5.683], [7.461, 5.685, 8.498], [9.013, 8.357, 5.945], [1.593, 8.544, 7.669], [6.837, 8.048, 10.398], [6.5, 4.325, 5.344], [5.696, 8.85, 9.575], [10.016, 9.857, 11.935], [5.953, 2.95, 5.946], [1.665, 7.85, 9.127], [9.456, 7.303, 11.911], [3.918, 0.04, 8.532], [10.321, 5.284, 10.483], [10.408, 5.993, 11.979], [4.26, 8.953, 8.87], [9.634, 3.344, 5.475], [9.035, 6.769, 6.147], [1.346, 0.962, 8.338], [1.783, 2.828, 11.33], [5.961, 2.472, 12.078], [6.416, 5.857, 5.766], [0.387, 8.348, 9.966], [2.049, 9.017, 6.186], [6.987, 1.752, 9.783], [10.226, 0.905, 8.368], [7.061, 6.532, 9.828], [4.352, 7.884, 7.638], [3.193, 3.701, 6.295], [1.704, 6.224, 9.01], [6.061, 9.45, 12.792], [0.735, 9.336, 5.329], [3.033, 8.415, 9.824], [4.223, 4.389, 12.199], [9.304, 1.963, 7.534], [7.043, 1.473, 11.382], [8.743, 6.346, 7.72], [9.842, 10.011, 7.642], [8.106, 3.56, 17.254], [4.4, 3.028, 5.382], [8.257, 8.829, 10.196], [3.531, 5.275, 6.776], [5.061, 3.514, 9.853], [9.665, 9.329, 17.632], [7.236, 1.981, 5.63], [2.794, 10.474, 6.294], [9.833, 9.723, 6.041], [7.792, 6.409, 5.192], [9.882, 0.888, 11.418], [8.56, 1.63, 11.979], [3.943, 6.858, 6.402], [9.693, 0.927, 9.847], [7.516, 4.09, 8.814], [1.473, 3.748, 12.597], [2.828, 7.73, 5.589], [3.059, 2.506, 7.417], [2.815, 0.906, 7.647], [6.483, 0.017, 11.646], [9.826, 0.255, 19.742], [2.297, 2.861, 20.181], [2.711, 2.677, 17.627], [2.806, 5.407, 19.645], [0.468, 5.566, 23.378], [4.543, 9.706, 13.269], [9.203, 2.519, 15.868], [0.501, 2.088, 19.628], [2.219, 8.231, 22.273], [7.466, 5.567, 23.378], [10.444, 4.154, 15.761], [4.948, 5.655, 18.496], [7.468, 6.819, 21.794], [5.597, 3.187, 19.912], [9.217, 8.23, 22.276], [5.72, 7.91, 20.105], [7.465, 4.095, 21.99], [5.714, 2.98, 22.28], [0.466, 9.346, 21.99], [9.215, 4.419, 23.805], [7.468, 0.315, 23.384], [7.465, 1.569, 21.802], [9.165, 8.071, 20.143], [0.467, 0.314, 23.384], [5.721, 9.668, 23.806], [2.217, 4.417, 23.808], [1.757, 1.17, 16.903], [7.508, 1.186, 18.607], [7.47, 9.348, 21.987], [3.483, 8.183, 17.881], [7.509, 7.035, 19.648], [9.206, 2.804, 20.217], [5.712, 1.611, 23.756], [0.688, 1.749, 15.121], [2.215, 6.859, 23.746], [0.899, 5.765, 19.927], [5.717, 6.862, 23.748], [3.966, 5.567, 23.376], [6.009, 5.678, 16.672], [3.963, 4.094, 21.988], [9.215, 9.666, 23.808], [9.218, 1.609, 23.756], [1.491, 3.702, 14.564], [10.222, 1.694, 17.615], [4.022, 8.679, 16.126], [2.214, 1.607, 23.759], [0.402, 9.042, 19.27], [5.714, 4.421, 23.802], [3.876, 3.741, 18.981], [5.108, 3.612, 17.098], [2.904, 10.452, 15.834], [2.215, 2.977, 22.283], [0.466, 6.818, 21.793], [3.967, 6.82, 21.793], [2.219, 9.665, 23.803], [8.222, 3.155, 14.28], [9.219, 6.86, 23.75], [1.4, 6.551, 12.372], [2.461, 8.31, 14.499], [0.466, 1.567, 21.801], [2.088, 8.021, 20.179], [0.318, 4.234, 18.898], [9.215, 2.979, 22.282], [3.929, 7.174, 19.515], [3.964, 1.568, 21.801], [5.72, 8.231, 22.274], [8.092, 5.174, 19.436], [3.969, 0.314, 23.384], [3.971, 9.347, 21.99], [0.408, 7.004, 18.497], [7.527, 3.132, 19.2], [0.467, 4.094, 21.991], [8.94, 0.35, 18.122], [9.732, 5.123, 13.174], [8.13, 4.847, 13.898], [4.8, 2.927, 15.51], [6.686, 0.152, 15.503], [8.245, 0.672, 16.128], [2.317, 5.471, 14.837], [7.296, 6.908, 17.645], [2.55, 0.065, 13.594], [1.588, 0.198, 18.638], [4.247, 6.78, 13.139], [3.299, 2.168, 11.393], [7.051, 9.693, 14.065], [5.378, 4.484, 14.783], [6.905, 5.343, 12.712], [5.664, 9.712, 16.51], [5.766, 1.583, 15.005], [7.798, 5.719, 15.373], [5.236, 5.361, 13.228], [9.437, 5.674, 17.228], [6.397, 8.06, 11.976], [4.938, 6.958, 15.767], [2.568, 6.76, 13.701]]}, "structure_after_r2SCAN": {"cell_angstrom": [10.5, 10.5, 29.0], "elements": "O O O Si O Si O Si O O O Si Si O Si O Si O O Si O O O Si Si O O O Si Si O Si O Si O Si O Si O Si O O Si O Si O O O O Si O O O O O O O O O O Si O Si O Si O O O O O Si O O O O O Hf O Hf Hf Hf Hf O O O O Hf O O Hf O O Hf O O Hf O O Hf O O O Hf O O O O Hf O Hf Hf O O O Hf O Hf O Hf O Hf O O Hf O O O O O O O O O O Hf Hf O Hf O Hf O O Hf O Ge O Ge Ge Ge O O O Pm O O O O O O O O O Ge Pm O O Ge", "tags": "00010110010111000001011011011100011010101001101101001010110000110101000111112111221121212222221222112111212122122211121211122221211211212212211211111111111111111111111", "positions_angstrom": [[5.747, 2.725, 7.535], [1.735, 3.892, 5.567], [0.318, 4.396, 7.713], [6.333, 3.001, 8.992], [6.294, 5.914, 7.396], [4.624, 3.117, 11.34], [1.521, 3.582, 9.936], [0.259, 4.372, 6.086], [9.318, 0.576, 5.305], [3.164, 2.563, 14.654], [5.131, 6.697, 5.3], [9.621, 8.598, 10.954], [0.776, 4.881, 9.232], [0.864, 1.486, 11.736], [8.843, 1.992, 5.965], [10.344, 5.91, 5.683], [7.461, 5.685, 8.498], [9.013, 8.357, 5.945], [1.593, 8.544, 7.669], [6.82, 8.058, 10.367], [6.5, 4.325, 5.344], [5.708, 8.88, 9.524], [9.944, 9.878, 11.929], [5.953, 2.95, 5.946], [1.653, 7.859, 9.137], [9.407, 7.324, 11.892], [3.918, 0.04, 8.532], [10.245, 5.304, 10.45], [10.334, 5.998, 11.962], [4.256, 8.955, 8.865], [9.634, 3.344, 5.475], [9.035, 6.769, 6.147], [1.346, 0.962, 8.338], [1.748, 2.846, 11.367], [5.919, 2.463, 12.058], [6.416, 5.857, 5.766], [0.388, 8.389, 9.976], [2.049, 9.017, 6.186], [6.981, 1.757, 9.782], [10.226, 0.905, 8.368], [7.044, 6.537, 9.811], [4.352, 7.884, 7.638], [3.193, 3.701, 6.295], [1.665, 6.234, 9.015], [5.954, 9.462, 12.72], [0.735, 9.336, 5.329], [3.038, 8.398, 9.809], [4.182, 4.424, 12.127], [9.304, 1.963, 7.534], [7.046, 1.499, 11.389], [8.743, 6.346, 7.72], [9.842, 10.011, 7.642], [7.966, 3.455, 17.177], [4.4, 3.028, 5.382], [8.247, 8.821, 10.146], [3.531, 5.275, 6.776], [5.043, 3.507, 9.832], [9.546, 9.287, 17.5], [7.236, 1.981, 5.63], [2.794, 10.474, 6.294], [9.833, 9.723, 6.041], [7.792, 6.409, 5.192], [9.87, 0.912, 11.426], [8.571, 1.711, 11.95], [3.943, 6.858, 6.402], [9.713, 0.944, 9.849], [7.516, 4.09, 8.814], [1.397, 3.749, 12.63], [2.828, 7.73, 5.589], [3.059, 2.506, 7.417], [2.815, 0.906, 7.647], [6.6, 0.012, 11.661], [9.599, 0.168, 19.652], [2.09, 2.798, 20.068], [2.506, 2.676, 17.454], [2.586, 5.344, 19.518], [0.24, 5.487, 23.287], [4.418, 9.834, 13.009], [9.081, 2.476, 15.786], [0.272, 2.014, 19.573], [1.991, 8.151, 22.182], [7.239, 5.488, 23.287], [10.307, 4.125, 15.734], [4.743, 5.608, 18.398], [7.241, 6.74, 21.704], [5.366, 3.114, 19.823], [8.989, 8.151, 22.185], [5.506, 7.831, 20.012], [7.238, 4.016, 21.899], [5.486, 2.9, 22.189], [0.239, 9.266, 21.9], [8.988, 4.34, 23.714], [7.241, 0.235, 23.293], [7.237, 1.489, 21.712], [8.937, 8.013, 20.052], [0.24, 0.234, 23.294], [5.494, 9.588, 23.715], [1.989, 4.338, 23.717], [1.582, 1.09, 16.89], [7.31, 1.097, 18.458], [7.242, 9.269, 21.896], [3.262, 8.136, 17.82], [7.292, 6.964, 19.576], [8.964, 2.72, 20.121], [5.484, 1.532, 23.666], [0.617, 1.724, 15.059], [1.988, 6.78, 23.655], [0.685, 5.689, 19.848], [5.489, 6.783, 23.657], [3.738, 5.487, 23.285], [5.851, 5.656, 16.62], [3.736, 4.014, 21.897], [8.987, 9.586, 23.718], [8.991, 1.53, 23.666], [1.414, 3.701, 14.61], [10.054, 1.621, 17.537], [3.876, 8.659, 16.111], [1.987, 1.528, 23.668], [0.175, 8.954, 19.184], [5.487, 4.342, 23.711], [3.66, 3.68, 18.887], [4.976, 3.538, 17.023], [2.804, 10.455, 15.812], [1.987, 2.897, 22.192], [0.239, 6.739, 21.702], [3.74, 6.74, 21.702], [1.992, 9.585, 23.712], [8.107, 3.146, 14.208], [8.992, 6.781, 23.659], [1.336, 6.544, 12.322], [2.396, 8.362, 14.424], [0.239, 1.487, 21.71], [1.854, 7.926, 20.079], [0.088, 4.158, 18.835], [8.987, 2.9, 22.191], [3.711, 7.103, 19.444], [3.736, 1.488, 21.71], [5.492, 8.151, 22.183], [7.836, 5.08, 19.314], [3.742, 0.235, 23.293], [3.744, 9.267, 21.899], [0.124, 6.897, 18.425], [7.294, 3.023, 19.109], [0.239, 4.014, 21.9], [8.773, 0.283, 18.013], [9.637, 5.122, 13.129], [8.042, 4.849, 13.872], [4.716, 2.888, 15.416], [6.547, 0.097, 15.478], [8.14, 0.607, 16.001], [2.223, 5.495, 14.792], [7.157, 6.854, 17.571], [2.52, 0.184, 13.628], [1.406, 0.157, 18.628], [4.155, 6.806, 13.077], [3.26, 2.191, 11.386], [6.827, 9.56, 14.083], [5.268, 4.474, 14.724], [6.825, 5.375, 12.689], [5.502, 9.716, 16.516], [5.686, 1.544, 14.921], [7.704, 5.68, 15.359], [5.156, 5.397, 13.192], [9.196, 5.498, 17.258], [6.308, 8.071, 11.911], [4.813, 6.959, 15.705], [2.484, 6.792, 13.661]]}, "notes_on_the_results": {"known_limit": "Where our DFT code holds a lanthanide's 4f shell in the core, it uses pslibrary's PAW files with an added f projector. That projector was set by agreement with VASP, so a repeat in VASP isn't wholly independent. "}, "run_times": ["melt and quench of 2 cells with the learned potential PET-MAD, 64 runs (167 atoms): 2,065 to 4,726 s each on 4 vCPUs (AMD EPYC, Intel Xeon).", "r²SCAN relaxation in our DFT code, 127 runs (167 atoms): 105 to 1,175 s each on 16 vCPUs (AMD EPYC, Intel Xeon).", "HSE06 single point in our DFT code, 4 runs (167 atoms): 451 to 855 s each on 16 vCPUs (AMD EPYC)."]}